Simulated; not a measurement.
{"formula": "Ba2CrO3Cl", "space_group": "P4/nmm", "property": "effective masses", "method": {"name": "r²SCAN+U without spin–orbit coupling or phonons, as the bare bands' conductivity masses, averaged over each edge's carriers at 300 K", "program": "The DFT code and BoltzTraP2 26.3.1"}, "notes": ["A carrier's mass is the harmonic mean over directions.", "The distance to the next band is the least at one k-point, among the states within 0.1 eV of the edge.", "The moments are held in their order, which a real crystal may have lost at 300 K. Another order, even of nearly the same energy, can halve or double a heavy mass.", "Values are capped at 50 mₑ. A heavier mass is only rough, and the interpolation's noise can make it far too light.", "These masses can depend strongly on the U, and with the same U two codes differed by a quarter in one of our tests. Real carriers in such a crystal may hop as small polarons, which are left out.", "The remaining notes are on the crystal's structure and ground state.", "In our tests on oxides, the gap in r²SCAN with a U missed measured ones by 0.5 eV on average, and was about as often too wide as too narrow.", "r²SCAN+U can choose the wrong magnetic order, or give one to a crystal that really has none."], "caution": "Some of these results are doubtful; see the notes after them.", "values": {"electron_mass_mₑ": 0.76, "electron_masses_by_direction_mₑ": {"in the ab plane": 0.5, "along c": "over 50"}, "electron_density_of_states_mass_mₑ": 1.2, "effective_density_of_conduction_states_at_300_K_per_cm3": 3.5e+19, "conduction_bottom_at": "Z", "distance_to_the_next_conduction_band_of_its_spin_eV": 0.54, "hole_mass_mₑ": 4.1, "hole_masses_by_direction_mₑ": {"in the ab plane": 2.8, "along c": "over 50"}, "hole_density_of_states_mass_mₑ": 5.4, "effective_density_of_valence_states_at_300_K_per_cm3": 3.1e+20, "valence_top_at": "A", "distance_to_the_next_valence_band_of_its_spin_eV": 0.04}, "structure": {"origin_choice": 2, "cell": {"a": 4.063, "c": 15.013}, "sites": [["Ba", "2c", 0.25, 0.25, 0.0956], ["Ba", "2c", 0.25, 0.25, 0.3445], ["Cr", "2c", 0.25, 0.25, 0.7916], ["O", "2c", 0.25, 0.25, 0.9162], ["O", "4f", 0.75, 0.25, 0.2266], ["Cl", "2c", 0.25, 0.25, 0.577]], "relaxed_in": "r²SCAN+U (U = 1 eV on Cr)", "starting_structure": "a calculated one from the Open Quantum Materials Database"}, "ground_state": {"method": "r²SCAN+U", "program": "dft", "energy_above_hull_meV_per_atom": 0, "magnetic_order": "antiferromagnetic", "kind_of_order_is_decided_in_this_method": false}, "notes_on_the_results": {"notes": ["Electrons, whose edge lies at Z: 0.50 mₑ in the ab plane and over 37000 along c, with a harmonic mean of 0.76. Their density-of-states mass, with all bands and valleys, is 1.25 mₑ. At the edge's own wavevector, the next band of its spin lies 0.65 eV higher. Among the states within 0.1 eV of the edge, that vertical distance falls to about 0.54 eV.", "Holes, whose edge lies at A: 2.77 mₑ in the ab plane and 450 along c, with a harmonic mean of 4.15. Their density-of-states mass, with all bands and valleys, is 5.39 mₑ. At the edge's own wavevector, the next band of its spin lies 0.04 eV lower. Among the states within 0.1 eV of the edge, that vertical distance is no smaller.", "HSE06 puts the conduction bottom at A, so the electrons' masses may differ from these.", "The gap of these bands, 1.90 eV, is well under HSE06's, 3.36, but HSE06 can overstate the gaps of such compounds, so either may be the nearer.", "The remaining notes are on the crystal's structure and ground state.", "The magnetic order is undecided, since the lowest states are too close to rank with confidence."], "on_the_method": {"known_error": "We have no test on magnets or on bands as narrow as its holes', whose masses depend strongly on the functional and the U, and whose real carriers often hop as small polarons."}}, "run_times": {"this_property": ["r²SCAN+U single point with band energies, 6 runs (14 atoms, 200 k-points, spin-polarised): from 19 s (bands at 30 k-points) to 1.8 min (bands at 320 k-points) on 16 vCPUs (Intel Xeon), summing to 6.3 min.", "r²SCAN+U single point with band energies (14 atoms, 200 k-points, bands at 1 k-point, spin-polarised): 72 s on 4 vCPUs (Intel Xeon).", "BoltzTraP2, band interpolation and Boltzmann transport (14 atoms, 8 bands, 374 irreducible k-points): 10 s on 4 vCPUs (Intel Xeon).", "Together these used 1.8 vCPU-hours."]}}